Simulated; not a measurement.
{"formula": "Co5Zn2GaB2", "space_group": "P4/mbm", "property": "relaxed structure and formation energy", "method": {"name": "r²SCAN", "program": "dft", "known_error": "On alloys and other crystals with few anions or none in our tests, it missed measured formation enthalpies by 0.05 eV per atom and volumes by 1.5% on average. Its competing phases and elements may have used any of our builds. Put on one zero, their energies agreed within 0.13 meV per atom in nine of ten, but about one magnetic run in fifty ended in another state."}, "notes": ["A learned potential took the relaxation's first steps, and DFT finished it. No distortion of lower symmetry was looked for, except any that an order of spins or orbitals brings, so the crystal may be unstable against one.", "The hull is built from a list of measured and predicted phases of these elements, in the same method. Most of those were relaxed by a learned potential and then loosely by DFT, which in a few left the potential's cell as it was.", "In our tests the cohesive energies of 22 transition metals missed by 0.4 eV per atom on average, and a compound carries its elements' errors in proportion.", "The states at the Fermi level are averaged over about 0.1 eV.", "A label such as Co1 counts that element's sites, in the structure's order.", "Our list of phases has no other structure of this formula, so none was compared.", "r²SCAN puts the magnetic metals Cr, Fe and Co too low in energy beside many of their compounds, so one that has been made can seem unstable, most of all where that element is among its competing phases. In our tests, the formation energies of CoSb, Co₂P, Zr₂Co, HfCo₂, FeGe, FeSi and Cr₃Si lay about 0.1 to 0.2 eV per atom above measured ones, but those of Pt's alloys with Cr or Fe (CrPt₃, FePt, FePt₃ and Fe₃Pt) lay about as far below."], "structure": {"cell": {"a": 8.657, "c": 2.696}, "sites": [["Co", "2c", 0, 0.5, 0.5], ["Co", "8j", 0.0693, 0.2189, 0.5], ["Zn", "4g", 0.177, 0.677, 0], ["Ga", "2a", 0, 0, 0], ["B", "4g", 0.3759, 0.8759, 0]], "relaxed_in": "r²SCAN", "before_relaxation": {"source": "a calculated one from the Alexandria database", "space_group": "P4/mbm", "cell": {"a": 8.764, "c": 2.722}, "sites": [["Co", "2c", 0, 0.5, 0.5], ["Co", "8j", 0.0676, 0.2201, 0.5], ["Zn", "4g", 0.1778, 0.6778, 0], ["Ga", "2a", 0, 0, 0], ["B", "4g", 0.3755, 0.8755, 0]]}}, "values": {"formation_energy_eV_per_atom": -0.107, "energy_above_hull_meV_per_atom": 68, "cohesive_energy_eV_per_atom": 4.29, "band_gap_eV": 0.0, "states_at_fermi_level_per_eV_per_atom": 0.39, "unenhanced_sommerfeld_coefficient_mJ_per_K2_per_mol_of_atoms": 0.91, "density_g_per_cm3": 8.49, "volume_Å3_per_atom": 10.1, "magnetic_order": "none", "dimensions_of_bonding": 3, "is_polar": false, "nearest_neighbours_Å": {"Co–B": 1.97, "Co–Ga": 2.4, "Zn–B": 2.43}, "neighbours": {"Co1": "4 B at 2.03 Å, 6 Co (4 at 2.51 and 2 at 2.70 Å) and 4 Zn at 2.55 Å", "Co2": "2 B at 1.97 Å (86° apart), 2 Ga at 2.40 Å, 6 Co at 2.51 to 2.81 Å and 4 Zn (2 at 2.60 and 2 at 2.68 Å)", "Zn": "3 B (1 at 2.43 and 2 at 2.65 Å), 10 Co (2 at 2.55, 4 at 2.60 and 4 at 2.68 Å) and 2 Zn at 2.70 Å", "Ga": "8 Co at 2.40 Å and 2 Ga at 2.70 Å", "B": "6 Co (4 at 1.97 and 2 at 2.03 Å) and 3 Zn (1 at 2.43 and 2 at 2.65 Å)"}, "shortest_distances_of_other_pairs_Å": {"Zn–Ga": 3.19}, "lowest_mixture_of_other_formulas": [{"formula": "CoB", "space_group": "Pnma", "share_of_atoms": 0.4, "formation_energy_eV_per_atom": -0.287, "structure_is_from": "the Materials Project"}, {"formula": "Co2Zn3", "space_group": "P4_132", "share_of_atoms": 0.333, "formation_energy_eV_per_atom": -0.069, "structure_is_from": "our own calculations"}, {"formula": "CoGa", "space_group": "Pm-3m", "share_of_atoms": 0.2, "formation_energy_eV_per_atom": -0.189, "structure_is_from": "the Materials Project"}, {"formula": "Co", "share_of_atoms": 0.067}], "energy_above_that_mixture_meV_per_atom": 68}, "notes_on_the_results": {"notes": ["The formation energy is relative to ferromagnetic fcc Co (lower in r²SCAN than its usual form), hcp Zn, α-Ga and α-rhombohedral B.", "No lower state came from starting with parallel or opposed spins. The first, coarse run had moments, which died in the relaxation."]}, "run_times": {"relaxation_and_ground_state": ["The learned potential PET-OMat, first guess at the structure, which DFT may not use (20 atoms): 11 s on 4 vCPUs (AMD EPYC).", "r²SCAN single point, 2 runs (20 atoms): 22 s (40 k-points, spin-polarised) and 22 s (256 k-points, light settings) on 4 vCPUs (Intel Xeon).", "r²SCAN single point, 15 runs: from 12 s (20 atoms, 450 k-points) to 37 s (40 atoms, 128 k-points, spin-polarised, light settings) on 16 vCPUs, summing to 5.9 min.", "r²SCAN relaxation, 2 runs (20 atoms, 180 k-points, spin-polarised, 6 steps): 25 to 33 s each on 16 vCPUs (AMD EPYC).", "r²SCAN single point with band energies (20 atoms, 256 k-points, bands at 122 k-points): 18 s on 16 vCPUs (AMD EPYC).", "Together these used 2.0 vCPU-hours."]}}